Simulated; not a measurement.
{"formula": "IrPt2Zn5", "space_group": "I4/mmm", "property": "optical response and colour of a metal", "method": {"name": "r²SCAN", "program": "dft", "known_error": "In our tests on 21 metals, its reflectance near 633 nm missed the measured one by 4 percentage points in the median, but by 19 to 28 in copper, TiN and AuAl₂, and in an earlier test by 38 in VN."}, "notes": ["The spectrum is that of independent particles, without local fields or spin–orbit coupling. The free electrons' damping isn't calculated, but taken as 0.1 eV. The transitions between bands are smeared by 0.1 eV, and their lifetimes, which would smooth peaks and dips, are left out.", "A reflectance is a flat surface's at normal incidence, and the colour is that of its mirror reflection in daylight. They and ε are means over polarisations. The film is free-standing and has that mean ε, and the sunlight is AM1.5G. The sphere is far smaller than the wavelength, and a value for a range is a mean over photon energy.", "The lowest plasmon is taken as the first energy at which ε₁ rises through zero with an ε₂ under 2, or under 5 if that zero is sharp. The strongest peak of energy loss can lie far higher. Over 8 eV ε₁ often grazes zero, so the plasmon can be many eV wide, and another zero could have counted. Its energy hasn't been tested against measurement."], "caution": "The crystal's structure or ground state is in some doubt; see the notes after the results.", "values": {"unscreened_plasma_energy_of_free_electrons_eV": 6.59, "least_unscreened_plasma_energy_over_polarisations_eV": 4.88, "polarisation_of_plasmon_and_onset": "across c", "lowest_plasmon_eV": 12.89, "interband_onset_eV": null, "reflectance_percent": {"450 nm": 49, "550 nm": 60, "633 nm": 63, "650 nm": 64}, "permittivity_at_633_nm": {"ε1": -7.9, "ε2": 15}, "interband_ε2": {"0.5 eV": 58, "0.75 eV": 34, "1 eV": 25, "1.25 eV": 19, "1.5 eV": 15, "2 eV": 15, "3 eV": 9.7, "5 eV": 8.1}, "plasmonic_quality_−ε1/ε2_at_633_nm": 0.51, "colour_CIELAB": {"L*": 82, "a*": 0, "b*": 9, "C*": 9}, "sunlight_absorbed_by_an_opaque_piece_percent": 32, "daylight_through_a_10_nm_film_percent": 32, "width_of_hyperbolic_range_eV": 0.0, "absorption_of_a_small_sphere_in_water_um2_per_um3": {"400 to 700 nm": 21, "700 to 1350 nm": 4.5}, "mean_interband_ε2_from_800_to_2500_nm": 27}, "structure": {"cell": {"a": 4.442, "c": 11.321}, "sites": [["Ir", "2a", 0, 0, 0], ["Pt", "4e", 0, 0, 0.2534], ["Zn", "2b", 0, 0, 0.5], ["Zn", "8g", 0, 0.5, 0.1245]], "relaxed_in": "r²SCAN", "starting_structure": "a calculated one from the Alexandria database"}, "ground_state": {"method": "r²SCAN", "program": "dft", "energy_above_hull_meV_per_atom": 99, "magnetic_order": "none"}, "notes_on_the_results": {"notes": ["The free electrons' plasma energy is 6.59 eV (7.3 across c and 4.9 along c). The plasmon is given for light polarised across c, where the crystal conducts best. That polarisation's ε₁ first rises through zero at 3.97 eV, but with an ε₂ of 6.6 that is too damped to count as a plasmon. The lowest zero that is sharp, or has little loss, is the plasmon at 12.89 eV.", "For light polarised across c, the ε₂ of the transitions between bands is already over 1 at 0.3 eV, the lowest energy that is looked at, so no onset is given. A clear window, in which it stays under 1 just above the plasmon, is looked for only where the plasmon lies under 5 eV.", "At 633 nm, by axis, ε is −11 + 14i across c and −0.68 + 19i along c. Depending on the polarisation, it reflects 68% across c and 54% along c, a contrast of 15 points by the unrounded values.", "The absorption of a small sphere of it in water has no strong, clear peak between 0.5 and 5 eV, but rises to 53 μm² per μm³ by 5 eV. The sphere's plasmon needs ε₁ near −3.5 and a small ε₂.", "From 2.78 eV to 3.96 eV, ε₁ is negative for one polarisation and positive for another, and that is the widest of several such stretches. But to count as hyperbolic it has to be larger in size than ε₂ in both, and no such range is 0.05 eV wide. Within that stretch it comes nearest at 3.16 eV, where ε is −3.0 + 8.8i across c and 1.4 + 11i along c.", "The remaining notes are on the crystal's structure and ground state.", "Started from a learned potential's guess instead, DFT relaxes the crystal into another form, with space group I4/mmm and 13.95 Å³ per atom, which is 57 meV per atom lower, and which the energy above the hull doesn't count."]}, "run_times": {"this_property": ["r²SCAN single point with independent-particle optics (8 atoms, 512 k-points, 111 bands, k·p interpolation between the k-points): 2.9 min on 4 vCPUs (Intel Xeon)."]}}